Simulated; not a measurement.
{"title": "Selective deposition: Mo(MeCp)(CO)₂(NO) [dicarbonyl(methylcyclopentadienyl)(nitrosyl)molybdenum] on a layer of the inhibitor SiMe₂(NMe₂)₂ [bis(dimethylamino)dimethylsilane] on bare W(110)", "layer": {"each_molecule_binds_by": "SiMe₂(NMe₂)₂ → SiC₄H₁₂N* + C₂H₆N*", "molecules_in_the_full_cell": 2, "molecules_per_nm2": 1.3, "note": "The layer is taken as given here, whether or not it would form and last at a process's temperature."}, "notation": "A star marks what is bound to the surface, and an inhibitor's group is written as its formula in square brackets.", "series": [{"series": "Selective deposition: Mo(MeCp)(CO)₂(NO) [dicarbonyl(methylcyclopentadienyl)(nitrosyl)molybdenum] on a layer of SiMe₂(NMe₂)₂ [bis(dimethylamino)dimethylsilane] on each surface", "what_changes": "the surface"}, {"series": "Selective deposition: each precursor on a layer of SiMe₂(NMe₂)₂ [bis(dimethylamino)dimethylsilane] on bare W(110)", "what_changes": "the precursor"}, {"series": "Selective deposition: Mo(MeCp)(CO)₂(NO) [dicarbonyl(methylcyclopentadienyl)(nitrosyl)molybdenum] on a layer of each inhibitor on bare W(110)", "what_changes": "the inhibitor"}], "method": {"slab": "The slab was cut from the bulk crystal, with 4 atomic layers. The lowest 2 are held at the bulk's places. Its pattern was then repeated in a wider cell. Learned potentials proposed the layer's packing. For this record DFT relaxed all but the 42 held atoms of the slab's 138 (W₈₄Si₂C₁₂H₃₆N₄), in a periodic cell of 12.94 by 12.94 Å at 118° (1.48 nm²) that is 30 Å high. Those atoms and that height are the full layer's.", "dft": "Plane-wave PAW DFT, with a cutoff of 540 eV (around which the plane waves fade out), a 2×2 mesh of k-points shifted from Γ by 0.5 and 0.5 of a step, Gaussian smearing of 0.2 eV and a dipole correction. Each gas is one molecule in a box, at the same cutoff. Structures were converged on r²SCAN+rVV10's own forces, to 0.05 eV/Å, or at worst 0.1, unless a doubt says otherwise, by our optimiser, in which a learned potential only chooses the next point. Each energy is then a single point with a search for lower electronic states, magnetic ones included. The values in optB88-vdW and rev-vdW-DF2 are such single points on r²SCAN+rVV10's structures, and not those methods' own minima or saddles.", "search": "The structures were proposed by the potential PET-MAD (PET-MAD-S 1.6, learned from r²SCAN without spin), with D3(BJ) added. For binding, the whole precursor was dropped on the layer from up to 32 starts, and the lowest were briefly annealed with the layer. A reaction's own start counts as bound too, unless the potential's way in to it has a hump that would hinder it. A lower start behind such a hump is noted, or listed as a reaction if it binds by over 1.8 eV. Each search's energies count from the lowest, in DFT, of a few forms of the layer alone, among them any lower one that it had itself made. These reactions were searched, unless a note says otherwise: the sort that is fastest on the clean face and up to two others, at the roomiest places that the layer leaves, and the likeliest of a few sorts of attack on the inhibitor. For each, the precursor was lowered into the layer from up to 32 starts, held with its bonds half made, and annealed. The lowest structures were climbed to saddles, or scanned along those bonds. Where the top was low, the precursor was also drawn back out by stages, to look for a higher point on its way in. DFT then converged the best path's top and its products, but didn't follow the path between them. A saddle has a negative curvature in DFT along the reacting bonds, and may have soft unstable motions besides. Where none was reached, the top is a structure that springs held, without the springs' energy, which can lie above or below the true saddle. Where the way in has a top too, the values are for the one whose free energy at 500 K is estimated to be higher, and each rate takes whichever is higher by its own method and temperature. A second learned potential also annealed some of the best structures, and its structure is used where DFT found that clearly lower. A lower pose or path, or another reaction altogether, may exist.", "warnings": "The optimiser's points go through the program's interface for dynamics, which can warn of a trajectory's energy whenever the search jumps to an unrelated structure. A real change of electronic state at a given structure shows against its single point, and is then listed as a doubt.", "states": "All of these are r²SCAN+rVV10's, unless a key names another method. An atom's number is its place in the cell, and a bonded neighbour is any atom within about 1.3 times the sum of the covalent radii, which at a saddle can be a mere contact. Energies count from the surface before the step, with any arriving gas far away. Atoms' moments are Hirshfeld's. The dipole is the whole cell's, and is positive where its positive end is on top. The room above a site is the mean distance to the inhibitors' nearest heavy atom from points 1.5, 3 and 4.5 Å above it, each counted up to 6 Å. Positions are those of the precursor and the atoms that hold it, with the vacuum along +z.", "rates": "Rates are by transition-state theory, from each named method's energies on r²SCAN+rVV10's structures, with a value for each temperature. The spread is the range of the methods' logarithms. rev-vdW-DF2 and optB88-vdW are close kin, so their agreement shows little. Gases are ideal, with their translation, rigid rotation, symmetry number and spin. Estimated vibrations come from a rule of ours, which turns a gas's rigid motions into soft vibrations and is fitted to calculated ones, so their prefactors are only typical ones. On 919 calculated states, most of them outside that fit, it misses the free energy's thermal part by 12% on average (about 13-fold in a rate at 280 °C), and by far more with bulky ligands, so it's shifted to match a like calculated state where there is one. For a bulky precursor that is bonded or reacting on an insulator's layer, that shift instead comes from fits of ours to how tightly its structure is held, made on about 4,000 calculated states. With each face left out in turn, they miss those states' thermal part by 5% on average (about threefold in a rate at 250 °C). They're less sure in the most crowded states, and at a top that is no saddle. On a conductor's layer the same fits are used, and are less sure, since they were made on insulators. They're corrected there by half of their mean miss on the clean face, for that precursor or else for others. Every site is taken to cover 0.2 nm², to match the calculated one, to ignore its neighbours and to trap each molecule that strikes it while it's empty. Desorption follows from that by detailed balance. “At once” marks a constant over kT/h, about 10¹³ s⁻¹, where this theory fails and no spread is given. A reaction's rate is how fast an unreacted site is converted for good, if that were its only reaction. A product can fall back until its by-product leaves, or until a further step uses it up, which is assumed to take a second. Only the time that a site spends unreacted is counted, so a rate can exceed that step's. A reaction with no barrier, whose product lies below the bound molecule, is taken straight from the gas, with no wait as that molecule, so its rate is an upper limit. The rate includes the wait for a molecule, so it can't exceed the collisions, and methods that all reach that limit may still differ on the barrier. Tunnelling, other conformers and a weakly bound molecule's free gliding are left out, so the spread isn't the whole error. These are single steps on an ideal face, and not rates of growth."}, "known_errors": ["This method's transition states missed our check against measurements: r²SCAN+rVV10 put 18 of 19, mostly of small molecules on silicon and metals, lower against the gas than experiments do, and was off by 0.38 eV on average (76% of their mean size, or 3.7 decades in a rate at 250 °C), and rev-vdW-DF2 by 0.30 eV (59%). A second check judged r²SCAN+rVV10's mean errors by pass marks that we fixed beforehand. Its measurements are mostly of small molecules, and its desorptions mostly of weakly bound ones, near 200 K. The 55 free-energy barriers to desorption from metals were 22% off, mostly too high, which passes, but is no better than guessing one value for all (rev-vdW-DF2 was 30% off, mostly too low, and misses). Without Au and Ag r²SCAN+rVV10's error is 32%, which would miss. The 31 on bare oxides and graphite were 18% off, which passes (rev-vdW-DF2 was 29% off, and misses). The 20 prefactors of desorption were 1.5 decades off, mostly too high, which only just passes, but is no better than guessing one value for all. The 16 free-energy barriers to a first reaction on metals were 26% off, mostly too low, which misses (rev-vdW-DF2 was 26% off, mostly too low, and misses). The 14 free-energy barriers to a layer's decomposition on metals were 51% off, mostly too high, which misses, and is no better than guessing one value for all (rev-vdW-DF2 was 50% off, and misses). The worst was four times too high, in a perfect layer that left its fragments no free site, and 3 more layers gave no value. The 10 chances that a precursor reacts at a collision were 4.2 decades off, too high in 8, which misses, and is no better than guessing one value for all (rev-vdW-DF2 was 4.0 decades off, too high in 8, and misses). About half of those references are our estimates from the dose that saturates a face, whereas the calculation is for its best site. The 12 chances that H₂ or CH₄ reacts at a collision with a metal were 1.6 decades off, too high in 12, which passes (rev-vdW-DF2 was 1.0 decades off, too high in 10, and passes). The 43 full layers' densities were 27% off, which misses. On metals the outcome was right for 42 of 43 molecules that react on heating, and 18 of 27 that leave whole, which misses. Another 5 of its slowest cases hadn't ended. No rate was checked for a precursor of Mo, Ru or Hf, on a native oxide, or for any precursor on a layer.", "The layer is one packing in a small periodic cell, on an ideal slab, and a missing molecule repeats in every cell. A real layer has a range of gaps, and boundaries and dirt, and can spread aside to make room. A co-reactant can also change it, as by hydrolysing a silane's remaining ligands. So these numbers don't say whether a real film grows. No barrier in a layer has been checked against a measurement.", "Forty cases on layers were searched again, from another seed and with twice the effort. In r²SCAN+rVV10, 76 bound states moved by 0.06 eV on average (5% of the binding), and three were lower by 0.2 to 0.9 eV. 126 reactions' tops moved by 0.15 eV (13% of their mean distance from the gas's level): 12 were lower by 0.2 to 1.3 eV, and 14 higher by 0.2 to 1.0. So the fastest rate at 250 °C moved over a hundredfold on 17 of 75 faces. Both searches share their potentials and their rules for sites, and can miss the same path.", "Outside the rates, energies are electronic ones, extrapolated to no smearing, with no zero-point, thermal or entropy terms and no spin–orbit coupling. They hold for this slab and coverage, and the slab's size wasn't varied for this case.", "These are calculated steps on ideal slabs, and no forecast of whether or where a film grows, even where the methods agree. A rule that we built on such steps called 22 of 50 published cases of selective deposition rightly (44%), where always saying “no selectivity” gets 25."], "on_the_full_layer": {"the_layer_alone": {"room_above_the_roomiest_site_Å": 2.9, "work_function_eV": 3.09, "dipole_e_Å": 1.61}, "binding": {"value": {"quantity": "adsorption energy of the whole precursor, which is negative where it binds", "eV": {"r²SCAN+rVV10": -0.67, "optB88-vdW": -0.51, "rev-vdW-DF2": -0.22}, "agreement": "The slab's 3 methods with dispersion agree on the sign, and span 0.45 eV, or 67% of r²SCAN+rVV10's value."}, "held_by": "bonding of its N to the face's W and bonding of its O to the face's W", "shortest_distances_Å": {"its O to the face's W": 2.11, "its N to the face's W": 2.14}, "height_of_its_Mo_above_the_undisturbed_layer's_highest_heavy_atom_Å": 0.4, "bader_charge_of_the_bound_molecule_e": -1.25}, "reactions": [{"sort": "scission of its N–O bond", "equation": "Mo(MeCp)(CO)₂(NO) → O* + C₈H₇MoNO₂*", "outcome": "DFT converged a saddle. That top lies below the bound precursor, so no barrier from there was found.", "doubts": ["Some of these results are doubtful; see the notes after them."], "values": [{"quantity": "energy of the saddle, from the layer and the gas apart", "eV": {"r²SCAN+rVV10": -0.74, "optB88-vdW": -0.63, "rev-vdW-DF2": -0.32}, "agreement": "The slab's 3 methods with dispersion agree on the sign, and span 0.42 eV, or 57% of r²SCAN+rVV10's value."}, {"quantity": "reaction energy with all the products on the surface, from the layer and the gas apart", "eV": {"r²SCAN+rVV10": -3.94, "optB88-vdW": -3.53, "rev-vdW-DF2": -3.21}, "agreement": "The slab's 3 methods with dispersion agree on the sign, and span 0.73 eV, or 19% of r²SCAN+rVV10's value."}], "states": [{"state": "the reaction's top", "energy_eV": -0.74, "lengths_Å": {"N157–O158": 1.64, "N157–W78": 2.82, "O158–W77": 3.79}, "height_of_its_Mo_above_the_undisturbed_layer's_highest_heavy_atom_Å": 0.2, "bonded_neighbours_Å": {"W77": "H106 2.09, 10 W at 2.66 to 3.31", "W78": "O158 2.03, N131 2.28, 10 W at 2.68 to 3.38", "N157": "O158 1.64, W74 2.07, W79 2.13, Mo139 2.26", "O158": "N157 1.64, W78 2.03, Mo139 2.11"}, "bader_charges_e": {"W77": 0.03, "W78": 0.64, "N157": -0.91, "O158": -0.87}, "work_function_eV": 3.25, "dipole_e_Å": 1.48}, {"state": "the products on the surface", "energy_eV": -3.94, "lengths_Å": {"N157–O158": 2.92, "N157–W78": 3.72, "O158–W77": 4.52}, "height_of_its_Mo_above_the_undisturbed_layer's_highest_heavy_atom_Å": -0.8, "bonded_neighbours_Å": {"W77": "H107 2.06, 10 W at 2.65 to 3.20", "W78": "O158 2.09, 10 W at 2.69 to 3.19", "N157": "W74 2.03, W70 2.04, W79 2.12, Mo139 2.08", "O158": "W83 2.05, W78 2.09, W79 2.16, Mo139 2.30"}, "bader_charges_e": {"W77": 0.04, "W78": 0.35, "N157": -1.48, "O158": -1.24}, "moments_muB": {"cell": 0.56, "W77": 0.0, "W78": 0.0, "N157": 0.0, "O158": 0.0}, "work_function_eV": 3.65, "dipole_e_Å": 1.15}], "positions_Å": {"the reaction's top": "W74 7.26 6.03 12.73; W77 10.12 4.38 12.63; W78 9.93 7.15 13.00; W79 7.18 8.74 12.72; Mo139 7.82 7.44 16.55; C140 7.39 9.71 17.52; C141 7.00 8.71 18.45; C142 5.68 8.57 19.15; C143 8.15 7.98 18.80; C144 9.25 8.49 18.07; C145 8.77 9.59 17.29; H146 6.75 10.45 17.09; H147 4.83 8.81 18.51; H148 5.65 9.25 20.00; H149 5.54 7.56 19.52; H150 8.19 7.17 19.52; H151 10.27 8.15 18.15; H152 9.35 10.23 16.65; C153 8.37 5.76 17.27; O154 8.67 4.87 17.95; C155 6.10 6.56 16.78; O156 5.08 6.08 17.01; N157 7.45 7.36 14.32; O158 9.01 7.28 14.81"}, "notes_on_the_results": {"doubts": ["Its saddle wasn't followed down to the reactants and the products.", "The search moved inhibitors by up to 2.1 Å across the face, and the energies include that. No barrier to those moves was calculated, so the layer may block more than this shows."]}}], "not_searched": ["No further reaction was searched, since in the learned potential the precursor reacts freely with the face itself."], "rates": {"celsius": [150, 250, 350], "gas_pressure_Pa": 10, "log10_collisions_with_a_site_per_second": [4.2, 4.2, 4.1], "the_whole_molecule": {"vibrations": "estimated", "entropy_of_adsorption_J_per_mol_K_at_250_C_and_1_bar": -249, "desorption": {"log10_rate_constant_per_second": {"r²SCAN+rVV10": ["at once", "at once", "at once"], "rev-vdW-DF2": ["at once", "at once", "at once"], "optB88-vdW": ["at once", "at once", "at once"]}}, "log10_share_of_sites_taken_if_it_did_not_react": {"r²SCAN+rVV10": [-9.1, -10.6, -11.6], "rev-vdW-DF2": [-14.4, -14.9, -15.2], "optB88-vdW": [-11.0, -12.2, -13.0], "spread": [5.3, 4.3, 3.6]}}, "reactions": [{"equation": "Mo(MeCp)(CO)₂(NO) → O* + C₈H₇MoNO₂*", "vibrations": "estimated", "over_its_transition_state_from_the_bound_molecule": {"log10_rate_constant_per_second": {"r²SCAN+rVV10": ["at once", "at once", "at once"], "rev-vdW-DF2": ["at once", "at once", "at once"], "optB88-vdW": ["at once", "at once", "at once"]}}, "log10_reverse_rate_constant_per_second": {"r²SCAN+rVV10": [-25.3, -18.1, -13.1], "rev-vdW-DF2": [-21.7, -15.2, -10.7], "optB88-vdW": [-21.7, -15.1, -10.7], "spread": [3.6, 3.0, 2.4]}, "log10_chance_that_a_colliding_molecule_reacts_before_it_leaves": {"r²SCAN+rVV10": [-0.1, -1.1, -2.2], "rev-vdW-DF2": [-4.5, -5.2, -5.6], "optB88-vdW": [-0.8, -2.1, -3.1], "spread": [4.4, 4.1, 3.4]}, "log10_rate_per_site_per_second": {"r²SCAN+rVV10": [4.1, 3.0, 1.9], "rev-vdW-DF2": [-0.3, -1.0, -1.5], "optB88-vdW": [3.4, 2.0, 1.1], "spread": [4.4, 4.0, 3.4]}}]}}, "on_the_layer_with_one_molecule_missing": {"the_layer_alone": {"room_above_the_roomiest_site_Å": 4.9, "work_function_eV": 3.68, "dipole_e_Å": 1.12}, "binding": {"value": {"quantity": "adsorption energy of the whole precursor, which is negative where it binds", "eV": {"r²SCAN+rVV10": -4.86, "optB88-vdW": -4.15, "rev-vdW-DF2": -4.19}, "agreement": "The slab's 3 methods with dispersion agree on the sign, and span 0.71 eV, or 15% of r²SCAN+rVV10's value."}, "held_by": "bonding of its Mo to the face's W, bonding of its C to the face's W, bonding of its N to the face's W and bonding of its O to the face's W", "shortest_distances_Å": {"its N to the face's W": 2.06, "its C to the face's W": 2.1, "its Mo to the face's W": 2.69}, "height_of_its_Mo_above_the_undisturbed_layer's_highest_heavy_atom_Å": -1.3, "bader_charge_of_the_bound_molecule_e": -2.51}, "reactions": [{"sort": "scission of its N–O bond", "equation": "Mo(MeCp)(CO)₂(NO) → O* + C₈H₇MoNO₂*", "outcome": "The learned potential found no barrier to the change of bonds, and DFT didn't test that.", "values": [{"quantity": "reaction energy with all the products on the surface, from the layer and the gas apart", "eV": {"r²SCAN+rVV10": -10.98, "optB88-vdW": -9.77, "rev-vdW-DF2": -9.91}, "agreement": "The slab's 3 methods with dispersion agree on the sign, and span 1.21 eV, or 11% of r²SCAN+rVV10's value."}], "states": [{"state": "the products on the surface", "energy_eV": -10.98, "lengths_Å": {"N130–O131": 2.81, "N130–W67": 2.04, "O131–W71": 4.42}, "height_of_its_Mo_above_the_undisturbed_layer's_highest_heavy_atom_Å": -1.2, "bonded_neighbours_Å": {"W67": "N130 2.04, C128 2.43, 10 W at 2.69 to 3.26, Mo112 2.90", "W71": "Si85 2.56, 10 W at 2.66 to 3.19", "N130": "Mo112 1.99, W66 2.02, W67 2.04, W83 2.18", "O131": "W78 2.03, W82 2.06, W66 2.09"}, "bader_charges_e": {"W67": 0.53, "W71": 0.02, "N130": -1.42, "O131": -1.17}, "work_function_eV": 3.4, "dipole_e_Å": 1.35}], "positions_Å": {"the products on the surface": "W66 -0.57 8.23 12.72; W67 -0.76 11.02 12.72; W68 -0.96 13.78 12.69; W71 1.91 9.28 12.61; W78 -3.10 6.99 12.67; W79 -5.80 8.70 12.72; W80 -6.01 11.48 12.64; W82 -0.37 5.46 12.70; W83 -3.24 9.66 12.59; W84 -3.50 12.57 12.81; Mo112 -2.56 10.86 14.99; C113 -1.65 11.07 17.18; C114 -2.82 11.89 17.13; C115 -2.89 13.37 17.33; C116 -3.92 11.02 16.90; C117 -3.44 9.68 16.82; C118 -2.04 9.72 16.99; H119 -0.64 11.43 17.34; H120 -2.00 13.86 16.93; H121 -2.96 13.60 18.40; H122 -3.76 13.79 16.82; H123 -4.95 11.33 16.79; H124 -4.04 8.81 16.61; H125 -1.37 8.87 16.94; C126 -4.34 10.85 14.03; O127 -5.58 10.32 14.35; C128 -1.75 12.56 14.32; O129 -1.07 13.56 14.79; N130 -1.51 9.55 13.92; O131 -1.49 6.74 13.87"}}, {"sort": "the reaction of a pose as DFT relaxed it", "equation": "Mo(MeCp)(CO)₂(NO) → its products* (N–O parted)", "outcome": "A pose that the learned potential had reached from the gas, with springs keeping the precursor whole, reacted as DFT relaxed it. No barrier before that pose was searched for.", "values": [{"quantity": "reaction energy with all the products on the surface, from the layer and the gas apart", "eV": {"r²SCAN+rVV10": -8.65, "optB88-vdW": -7.65, "rev-vdW-DF2": -7.69}, "agreement": "The slab's 3 methods with dispersion agree on the sign, and span 1.00 eV, or 12% of r²SCAN+rVV10's value."}], "states": [{"state": "the products on the surface", "energy_eV": -8.65, "height_of_its_Mo_above_the_undisturbed_layer's_highest_heavy_atom_Å": -1.1, "bonded_neighbours_Å": {"Mo112": "C126 1.99, C128 2.06, C113 2.30, C114 2.35, C118 2.35, C116 2.38, C117 2.40, N130 2.05, W83 2.74, W78 3.15, W79 3.16"}, "bader_charges_e": {"Mo112": 1.36}, "work_function_eV": 3.39, "dipole_e_Å": 1.36}]}], "not_searched": ["No further reaction was searched, since in the learned potential the precursor reacts freely with the face itself."], "note_on_the_rates": "The bound precursor hardly leaves at these temperatures, so its metal is taken up however slowly it then reacts.", "rates": {"celsius": [150, 250, 350], "gas_pressure_Pa": 10, "log10_collisions_with_a_site_per_second": [4.2, 4.2, 4.1], "the_whole_molecule": {"vibrations": "estimated", "entropy_of_adsorption_J_per_mol_K_at_250_C_and_1_bar": -254, "desorption": {"log10_prefactor_per_second_at_250_C": 21.2, "arrhenius_activation_energy_eV_at_250_C": {"r²SCAN+rVV10": 4.82, "rev-vdW-DF2": 4.15, "optB88-vdW": 4.11}, "log10_rate_constant_per_second": {"r²SCAN+rVV10": [-36.2, -25.2, -17.8], "rev-vdW-DF2": [-28.3, -18.8, -12.4], "optB88-vdW": [-27.8, -18.4, -12.1], "spread": [8.4, 6.8, 5.7]}}, "log10_share_of_sites_taken_if_it_did_not_react": {"r²SCAN+rVV10": [0.0, 0.0, 0.0], "rev-vdW-DF2": [0.0, 0.0, 0.0], "optB88-vdW": [0.0, 0.0, 0.0], "spread": [0.0, 0.0, 0.0]}}, "reactions": [{"equation": "Mo(MeCp)(CO)₂(NO) → O* + C₈H₇MoNO₂*", "note": "No barrier was found on the path to its product, so its rate is an upper limit.", "vibrations": "estimated", "log10_chance_that_a_colliding_molecule_reacts_before_it_leaves": {"r²SCAN+rVV10": [0.0, 0.0, 0.0], "rev-vdW-DF2": [0.0, 0.0, 0.0], "optB88-vdW": [0.0, 0.0, 0.0], "spread": [0.0, 0.0, 0.0]}, "log10_rate_per_site_per_second_if_it_were_the_only_reaction": {"r²SCAN+rVV10": [4.2, 4.2, 4.1], "rev-vdW-DF2": [4.2, 4.2, 4.1], "optB88-vdW": [4.2, 4.2, 4.1], "spread": [0.0, 0.0, 0.0]}}, {"equation": "Mo(MeCp)(CO)₂(NO) → its products* (N–O parted)", "note": "No barrier was found on the path to its product, so its rate is an upper limit.", "vibrations": "estimated", "log10_rate_per_site_per_second_if_it_were_the_only_reaction": {"r²SCAN+rVV10": [4.2, 4.2, 4.1], "rev-vdW-DF2": [4.2, 4.2, 4.1], "optB88-vdW": [4.2, 4.2, 4.1], "spread": [0.0, 0.0, 0.0]}}]}}, "run_times": ["annealing of the layer with the learned potential PET-MAD and D3(BJ), 2 runs (111 to 138 atoms): 245 to 352 s each on 16 vCPUs (AMD EPYC).", "search for the precursor's poses on the layer with the learned potential PET-MAD and D3(BJ), 2 runs (131 to 158 atoms): 767 to 887 s each on 16 vCPUs (AMD EPYC, Intel Xeon).", "search for the precursor's reaction in the layer with the learned potential PET-MAD and D3(BJ), 2 runs (131 to 158 atoms): 2,875 to 3,526 s each on 16 vCPUs (AMD EPYC).", "r²SCAN+rVV10 relaxation of a molecule in the DFT code, with the learned potential PET-MAD choosing the steps (20 atoms): 102 s on 16 vCPUs (Intel Xeon).", "r²SCAN+rVV10 single point of a molecule in the DFT code, with a search for lower electronic states (20 atoms): 65 s on 16 vCPUs (AMD EPYC).", "r²SCAN+rVV10 relaxation, with the learned potential PET-MAD choosing the steps, 9 runs (111 to 158 atoms): 84 to 490 s each on 16 vCPUs (AMD EPYC, Intel Xeon).", "anneals by molecular dynamics, and relaxations with a learned potential, and not DFT, 3 runs (131 to 158 atoms): 161 to 189 s each on one shared H100.", "r²SCAN+rVV10 single point, with a search for lower electronic states, 8 runs (111 to 158 atoms): 811 to 2,823 s each on 16 vCPUs (AMD EPYC, Intel Xeon).", "r²SCAN+rVV10 search for a saddle in the DFT code, with the learned potential PET-MAD choosing the steps, 2 runs (158 atoms): 519 to 2,370 s each on 16 vCPUs (AMD EPYC).", "rev-vdW-DF2 single point, with a search for lower electronic states, 7 runs (111 to 158 atoms): 352 to 743 s each on 16 vCPUs (AMD EPYC).", "optB88-vdW single point, with a search for lower electronic states, 7 runs (111 to 158 atoms): 418 to 2,232 s each on 16 vCPUs (AMD EPYC, Intel Xeon).", "rev-vdW-DF2 single point of a molecule in the DFT code, with a search for lower electronic states (20 atoms): 19 s on 16 vCPUs (AMD EPYC).", "optB88-vdW single point of a molecule in the DFT code, with a search for lower electronic states (20 atoms): 22 s on 16 vCPUs (AMD EPYC).", "rev-vdW-DF2 single point, with a search for lower electronic states (158 atoms): 530 s on 32 vCPUs (Intel Xeon).", "optB88-vdW single point, with a search for lower electronic states (158 atoms): 588 s on 32 vCPUs (Intel Xeon)."]}